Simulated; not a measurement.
{"formula": "HfTi3N4", "space_group": "Pm-3m", "property": "core-level shift in X-ray photoemission", "of": {"line": "Ti 2p", "reference": "titanium, in space group 194"}, "method": {"name": "r²SCAN without spin–orbit coupling, with a core electron lifted to the Fermi level on one atom in a supercell of 64 atoms, and the valence electrons relaxed (ΔSCF). Our own script subtracts the reference crystal's result", "program": "VASP 6.6.1", "known_error": "In our tests on 43 lines of metals it missed the measured shifts by 0.3 eV on average, and Pd's and Pt's in intermetallics were about 0.6 too high."}, "notes": ["A positive shift is a higher binding energy than the reference's. The initial-state part is from the level's depth in the ground state, and the screening part is positive where the hole is screened less well than in the reference. Satellites, vibrations and surfaces are left out.", "The level's depth is from the crystal's own cell, and the screening part from two runs of the supercell with the same settings, with the hole and without. There the hole's atom is a species of its own, and the others may have softer PAW files.", "The reference was calculated at its measured structure."], "caution": "The crystal's structure or ground state is in some doubt; see the notes after the results.", "structure": {"cell": {"a": 4.325}, "sites": [["Hf", "1a", 0, 0, 0], ["Ti", "3c", 0, 0.5, 0.5], ["N", "1b", 0.5, 0.5, 0.5], ["N", "3d", 0.5, 0, 0]], "relaxed_in": "r²SCAN", "starting_structure": "an ordered model of a disordered alloy, made by putting other elements into a structure from the Materials Project or the Crystallography Open Database and relaxing it with the learned potential PET-OMat"}, "values": {"binding_energy_from_the_fermi_level_eV": 454.78, "binding_energy_shift_eV": 0.98, "initial_state_part_eV": 1.18, "screening_part_eV": -0.2, "counted_from": "the Fermi level", "reference_counted_from": "the Fermi level"}, "ground_state": {"method": "r²SCAN", "program": "our DFT code", "energy_above_hull_meV_per_atom": 37, "magnetic_order": "none"}, "notes_on_the_results": {"notes": ["The remaining notes are on the crystal's structure and ground state.", "Another structure of this formula, one from Alexandria in space group Cmmm, lies 6 meV per atom below the crystal."]}, "run_times": {"this_property": ["VASP, r²SCAN ground state with its core levels, 2 runs: 28 s (8 atoms, 1,024 k-points) and 37 s (2 atoms, 6,776 k-points) on 16 vCPUs (AMD EPYC).", "VASP, r²SCAN ΔSCF core-level binding energy from a ground state and a core-hole run, 2 runs: 8.3 min (36 atoms, 4×4×4 k-mesh) and 17 min (64 atoms, 54 k-points) on 16 vCPUs (AMD EPYC).", "Together these used 7.0 vCPU-hours.", "Its runs, timed or not, include those on its reference."]}}